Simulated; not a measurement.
{"formula": "CaHo2S4", "space_group": "Pnma", "property": "elastic stiffness", "method": {"name": "r²SCAN, from the stresses under strains of about 1% with the atoms relaxed, at 0 K", "program": "our DFT code", "known_error": "In our tests of r²SCAN on semiconductors and insulators without moments, the bulk modulus was typically 6% from the measured one (167 crystals), and the shear modulus 4%, mostly too high (57)."}, "notes": ["The constants are the independent ones, in Voigt's notation, with x along a and y in the plane of a and b.", "The first three moduli are a polycrystal's, as Hill's means of Reuss's and Voigt's bounds, and they give the sound speeds and the Debye temperature. The hydrostatic bulk modulus is a single crystal's, in the limit of zero pressure. The minimum conductivity is Cahill's estimate of what vibrations alone would carry in the same solid fully disordered, at high temperature, and isn't the crystal's.", "An elastically stable crystal can still have unstable vibrations.", "With 4f held in the core, any softening from those electrons' order or their response to a strain is left out. In our tests on 19 such crystals of trivalent lanthanides, eight of them elements, the bulk modulus was typically 4% from the measured one.", "The remaining notes are on the crystal's structure and ground state.", "Ho is calculated as trivalent, with its 4f electrons held in the core, so their moment and levels are left out. Its PAW file is pslibrary's, regenerated with an added f projector that was set by agreement with VASP.", "The gap in r²SCAN is typically 20 to 30% too narrow, by our tests."], "caution": "The crystal's structure or ground state is in some doubt; see the notes after the results.", "structure": {"cell": {"a": 12.915, "b": 3.877, "c": 13.076}, "sites": [["Ca", "4c", 0.1306, 0.25, 0.0823], ["Ho", "4c", 0.3537, 0.25, 0.2972], ["Ho", "4c", 0.3925, 0.25, 0.9165], ["S", "4c", 0.0295, 0.25, 0.8821], ["S", "4c", 0.243, 0.25, 0.4741], ["S", "4c", 0.2823, 0.25, 0.7375], ["S", "4c", 0.4663, 0.25, 0.1174]], "relaxed_in": "r²SCAN", "starting_structure": "a calculated one from the Materials Project"}, "values": {"bulk_modulus_GPa": 68.9, "shear_modulus_GPa": 34.7, "young_modulus_GPa": 89.1, "poisson_ratio": 0.28, "elastically_stable": true, "elastic_constants_GPa": {"C11": 111, "C12": 40.3, "C13": 51.7, "C22": 147, "C23": 33.2, "C33": 112, "C44": 20.2, "C55": 36.5, "C66": 44.1}, "density_g_per_cm3": 5.05, "hydrostatic_bulk_modulus_GPa": 68.7, "bulk_modulus_bounds_GPa": [68.7, 69.0], "shear_modulus_bounds_GPa": [32.8, 36.5], "universal_anisotropy_index": 0.57, "bulk_over_shear_modulus": 1.98, "young_moduli_along_x_y_z_GPa": [83.0, 130, 86.4], "linear_compressibilities_along_x_y_z_per_TPa": [4.95, 4.22, 5.39], "longitudinal_sound_speed_km_per_s": 4.77, "transverse_sound_speed_km_per_s": 2.62, "mean_sound_speed_km_per_s": 2.92, "debye_temperature_K": 304, "minimum_lattice_thermal_conductivity_W_per_m_K": 0.68}, "measured": ["Measured: density 5.1 g/cm³ (orthorhombic)."], "ground_state": {"method": "r²SCAN", "program": "our DFT code", "energy_above_hull_meV_per_atom": 0, "magnetic_order_without_4f_moments": "none"}, "notes_on_the_results": {"notes": ["The remaining notes are on the crystal's structure and ground state.", "Learned potentials relaxed some other structures of this formula and put them higher, and DFT didn't calculate them, so one may still be lower."]}, "run_times": {"this_property": ["Our DFT code, r²SCAN relaxation in a fixed cell for the elastic constants, 7 runs (28 atoms, 32 k-points): from 31 s (4 steps) to 56 s (5 steps) on 16 vCPUs (AMD EPYC), summing to 4.8 min."]}}